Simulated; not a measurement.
{"capacitor": "A film of tetragonal (P4mm) PbTiO₃ (001), 17 cation planes thick, ending in TiO₂, at the polar bulk's lattice, between SrO-ended SrVO₃(001) electrodes", "model": "It's a periodic stack at 0 K, which starts as one domain with abrupt, coherent interfaces, though the search may move their outermost anions. One slab of the electrode joins the film's top to the next image's bottom, which shorts the capacitor. The cell's area is 15.0 Å², each plane has 1 of the film's cations, and the electrodes are strained onto it. All but three planes at each face of the film move sideways as one, so in its middle the octahedra can't tilt, nor the film polarise in its plane. Each electrode is centred on the fourfold axis of a simple perovskite's cell, and the stack is held to whatever symmetry it has.", "method": "Plane-wave PAW DFT in VASP 6.6.1 at 520 eV, with 6 irreducible k-points, Gaussian smearing of 0.15 eV and no spin. For each face the learned potential PET-MAD proposed structures, from the registries that keep a simple perovskite's fourfold axis, at one orientation of the electrode. The whole stack's atoms and its third cell vector were then relaxed in r²SCAN+rVV10, with PET-MAD proposing the steps. Every other method is a single point on that structure. A barrier is the distance from the Fermi level to the film's band edge, extrapolated to its outermost cations along the straight line of the electrostatic potential at its middle's atoms, whose slope is the field. In a polar (001) fluorite that line is fitted with a tail from each face, which falls to 31% a plane, so its field is the one that the middle would have without the faces' distortions. r²SCAN+rVV10's edges are those of a crystal that repeats the film's middle, on a Γ-centred mesh and without spin–orbit coupling. Each other method's edges are those, moved by its difference from r²SCAN+rVV10 in the bulk. r²SCAN+rVV10, PBEsol, LDA and RPBE, whose gaps are too small, are each self-consistent in the whole stack. The values with HSE06's edges keep r²SCAN+rVV10's potential and Fermi level in the stack. HSE06's shift of the bulk's edges is calculated with the PAW file Pb_d, and everything else with Pb_d_GW. The polarisation is the Berry phase of the crystal that repeats the middle, and the displacement field adds the electrons' response to the film's field, by PBEsol's optical permittivity. A layer's offset is null where it lacks a fifth or more of the bulk's anions. A contact is a pair within 1.2 times the sum of its covalent radii, and isn't a bond where anions lie between two metals.", "known_errors": "These ideal interfaces miss our marks against measured ones, which are rough, oxidised and full of defects. Our 52 barriers with HSE06's edges are a mean of 0.6 eV (28%) off, counting three that we couldn't calculate as wholly wrong, and their changes between electrodes 0.47 eV (94%), with 71% of signs right. In GaN the Fermi level always came out too near the valence band, by up to 1.2 eV. In our own tests, HSE06 in the whole stack differed from its edges alone by a mean of 0.15 eV, and by up to 0.7 (25%). An electrode twice as thick moved two stacks' barriers by up to 0.07 eV (3%), and Quantum ESPRESSO matched VASP's PBEsol barriers to a mean of 0.01 eV (under 1%). The barriers' changes on switching also miss our mark. Eight are a mean of 0.7 eV (130%) from measured ones, which is worse than guessing no change. SrRuO₃'s screening length on BaTiO₃ is 2.1 and 3.4 times two measured ones. An electrode twice as thick moved two stacks' changes by 0.05 eV (14 and 10%). Faces of nearly the same energy can have very different barriers, and the search can miss a lower one. Between HfO₂, Hf₀.₅Zr₀.₅O₂ and ZrO₂ on one electrode, beyond the usual shift between those films, 30% of the barriers differed by over 0.25 eV (14% of their mean), and the worst by 2.5 eV, which can reverse the change on switching. So such a difference may come from the face that was found, and not from the film or electrode.", "numerical_checks": "The relaxation took 20 DFT points, and left a largest force of 0.002 eV/Å. A single point with spin ended with moments of up to 1.21 µB, on V, and an energy 0.267 eV a cell lower. A finer k-mesh moves PBEsol's barriers by up to 0.073 eV (4.3% of its gap), and the voltage across the film from -1.068 to -1.033 V (by 3%). Spin moves r²SCAN+rVV10's barriers by up to 0.200 eV (9.8% of its gap), and the voltage across the film from -1.269 to -1.518 V (by 20%).", "doubts": ["Some of these results are doubtful; see the notes after them."], "the_film's_bulk": {"lattice": "stress-free", "atoms_in_its_cell": 5, "that_cell's_r²SCAN+rVV10_edges_A": [3.879, 3.879, 4.179], "angles_deg": [90.0, 90.0, 90.0], "gaps_eV": {"r²SCAN+rVV10": 2.04, "PBEsol": 1.7, "LDA": 1.64, "RPBE": 1.78, "TASK": 2.55, "HSE06": 2.94}, "the_polar_phase's_r²SCAN+rVV10_polarisation_across_the_film_uC_per_cm2": 91.8, "its_PBEsol_optical_permittivity": 6.77}, "the_electrodes": {"crystal": "cubic perovskite SrVO₃", "face": "SrO-ended SrVO₃(001)", "r²SCAN+rVV10_bulk_a_b_c_A": [3.82, 3.82, 3.82], "principal_strains_to_fit_the_film_percent": [1.5, 1.5], "atomic_planes": 7, "atoms_in_its_first_plane": {"Sr": 1, "O": 1}}, "on_switching": {"about": "The downward state is the upward one inverted. Each electrode keeps one registry in both polarities, but its bonding can change. The effective screening length is ε₀ times the barrier's change over the displacement field's, and is negative where that bonding outweighs the imperfect screening.", "either_electrode": {"electron_barrier_with_the_polarisation_pointing_away_less_towards_it_eV": {"the_methods_agree_in_sign": "yes", "PBEsol_on_a_finer_k-mesh": 1.03, "r²SCAN+rVV10_with_spin": 1.52}}}, "polarised_upwards": {"outcome": "It stays polar, with 67% of the bulk's polarisation across its middle.", "between_the_outermost_cation_planes_A": 32.25, "barriers_at_the_bottom_and_top_eV": {"HSE06's edges on r²SCAN+rVV10's line-up": {"for_electrons": [1.33], "for_holes": [1.52]}, "r²SCAN+rVV10": {"for_electrons": [0.81, -0.46], "for_holes": [1.14, 2.41]}, "PBEsol": {"for_electrons": [0.64, -0.43], "for_holes": [0.97, 2.04]}, "LDA": {"for_electrons": [0.62, -0.43], "for_holes": [0.94, 1.99]}, "RPBE": {"for_electrons": [0.68, -0.43], "for_holes": [1.02, 2.13]}, "PBEsol_on_a_finer_k-mesh": {"for_electrons": [0.67, -0.36], "for_holes": [0.94, 1.97]}, "r²SCAN+rVV10_with_spin": {"for_electrons": [1.01, -0.51], "for_holes": [0.94, 2.46]}}, "r²SCAN+rVV10_in_the_middle": {"upward_polarisation_of_its_structure_at_no_field_uC_per_cm2": 61.6, "upward_displacement_field_uC_per_cm2": 59.3, "strain_across_the_film_percent": -3.3}, "r²SCAN+rVV10_cation_planes_from_the_bottom": {"height_A": [0.0, 2.08, 4.04, 6.13, 8.07, 10.17, 12.11, 14.21, 16.15, 18.25, 20.19, 22.29, 24.23, 26.32, 28.25, 30.32, 32.25], "cations'_offset_above_their_layer's_anions_A": [0.27, 0.26, 0.23, 0.27, 0.22, 0.27, 0.22, 0.27, 0.22, 0.27, 0.22, 0.27, 0.22, 0.26, 0.2, 0.22, 0.12], "that_offset_in_the_bulk_A": [0.34, 0.47, 0.34, 0.47, 0.34, 0.47, 0.34, 0.47, 0.34, 0.47, 0.34, 0.47, 0.34, 0.47, 0.34, 0.47, 0.34], "states_at_the_Fermi_level_per_eV_and_cation": [0.0095, 0.00036, 0.00033, 1.7e-05, 1.7e-05, 5.4e-06, 7.4e-06, 3.6e-05, 0.00038, 0.00034, 0.028, 0.002, 0.26, 0.0045, 0.56, 0.0072, 0.63], "cations'_mean_Bader_charge_e": [2.3, 1.43, 2.31, 1.44, 2.31, 1.44, 2.31, 1.44, 2.31, 1.44, 2.31, 1.43, 2.31, 1.43, 2.29, 1.43, 2.27]}, "r²SCAN+rVV10_interfaces": {"bottom": {"outermost_cations_to_the_electrode's_first_plane_A": 2.11, "that_plane's_buckling_A": 0.23, "outermost_non-metals'_heights_beyond_those_cations_A": {"O": [0.27, 0.27]}, "contacts_from_the_film_to_the_electrode": [{"pair": "Ti–O", "per_nm2": 6.6, "shortest_and_mean_A": [2.22, 2.22]}, {"pair": "O–Sr", "per_nm2": 26.6, "shortest_and_mean_A": [2.59, 2.59]}, {"pair": "Ti–Sr", "per_nm2": 26.6, "shortest_and_mean_A": [3.39, 3.39]}, {"pair": "Pb–Sr", "per_nm2": 6.6, "shortest_and_mean_A": [4.07, 4.07]}], "Bader_charge_of_the_electrode's_nearer_half_e_per_nm2": 2.58, "outermost_non-metals'_mean_Bader_charges_e": {"O": -1.29}, "search": "Of 2 structures relaxed on PET-MAD, no other was distinct and low enough to try in DFT."}, "top": {"outermost_cations_to_the_electrode's_first_plane_A": 1.91, "that_plane's_buckling_A": 0.14, "outermost_non-metals'_heights_beyond_those_cations_A": {"O": [-0.12, -0.12]}, "contacts_from_the_film_to_the_electrode": [{"pair": "Ti–O", "per_nm2": 6.6, "shortest_and_mean_A": [1.85, 1.85]}, {"pair": "O–Sr", "per_nm2": 26.6, "shortest_and_mean_A": [2.86, 2.86]}, {"pair": "Ti–Sr", "per_nm2": 26.6, "shortest_and_mean_A": [3.38, 3.38]}, {"pair": "Pb–Sr", "per_nm2": 6.6, "shortest_and_mean_A": [3.91, 3.91]}], "Bader_charge_of_the_electrode's_nearer_half_e_per_nm2": 0.51, "outermost_non-metals'_mean_Bader_charges_e": {"O": -1.3}, "search": "Of 2 structures relaxed on PET-MAD, no other was distinct and low enough to try in DFT."}}, "r²SCAN+rVV10_structure": {"formula": "Ti9O36Pb8Sr4V3", "cell_A": [[3.879, 0.0, 0.0], [0.0, 3.879, 0.0], [0.0, 0.0, 47.654]], "atoms_x_y_z_A": "O 1.94 1.94 -5.93; Sr 0.00 0.00 -5.87; O 0.00 1.94 -4.07; O 1.94 0.00 -4.07; V 1.94 1.94 -3.98; O 1.94 1.94 -2.22; Sr 0.00 0.00 -1.99; O 1.94 0.00 -0.27; O 0.00 1.94 -0.27; Ti 1.94 1.94 0.00; O 1.94 1.94 1.82; Pb 0.00 0.00 2.08; O 1.94 0.00 3.81; O 0.00 1.94 3.81; Ti 1.94 1.94 4.04; O 1.94 1.94 5.86; Pb 0.00 0.00 6.13; O 1.94 0.00 7.85; O 0.00 1.94 7.85; Ti 1.94 1.94 8.07; O 1.94 1.94 9.90; Pb 0.00 0.00 10.17; O 1.94 0.00 11.89; O 0.00 1.94 11.89; Ti 1.94 1.94 12.11; O 1.94 1.94 13.94; Pb 0.00 0.00 14.21; O 1.94 0.00 15.93; O 0.00 1.94 15.93; Ti 1.94 1.94 16.15; O 1.94 1.94 17.98; Pb 0.00 0.00 18.25; O 1.94 0.00 19.97; O 0.00 1.94 19.97; Ti 1.94 1.94 20.19; O 1.94 1.94 22.02; Pb 0.00 0.00 22.29; O 1.94 0.00 24.01; O 0.00 1.94 24.01; Ti 1.94 1.94 24.23; O 1.94 1.94 26.06; Pb 0.00 0.00 26.32; O 1.94 0.00 28.05; O 0.00 1.94 28.05; Ti 1.94 1.94 28.25; O 1.94 1.94 30.10; Pb 0.00 0.00 30.32; O 1.94 0.00 32.12; O 0.00 1.94 32.12; Ti 1.94 1.94 32.25; O 1.94 1.94 34.09; Sr 0.00 0.00 34.23; O 0.00 1.94 36.04; O 1.94 0.00 36.04; V 1.94 1.94 36.10; O 1.94 1.94 37.94; Sr 0.00 0.00 38.00; O 0.00 1.94 39.83; O 1.94 0.00 39.83; V 1.94 1.94 39.86"}}, "notes_on_the_results": {"doubts": ["In this stack, spin moves r²SCAN+rVV10's barriers by up to 0.200 eV (9.8% of its gap), and the voltage across the film from -1.269 to -1.518 V (by 20%).", "In this stack, in r²SCAN+rVV10 a band edge at a face is past the Fermi level, so carriers have spilled into the film. "]}, "run_times": ["r²SCAN+rVV10 relaxation of the film's bulk crystal in VASP (5 atoms): 538 s on 32 vCPUs (AMD EPYC).", "r²SCAN+rVV10, PBEsol, LDA, RPBE, TASK band edges of the film's bulk crystal in VASP (5 atoms): 48 s on 32 vCPUs (AMD EPYC).", "r²SCAN+rVV10, HSE06 band edges of the film's bulk crystal in VASP (5 atoms): 689 s on 32 vCPUs (AMD EPYC).", "r²SCAN+rVV10 Berry phases and PBEsol optical permittivity of the film's bulk crystal in VASP (5 atoms): 880 s on 32 vCPUs (AMD EPYC).", "r²SCAN+rVV10 relaxation of an electrode's bulk crystal in VASP (5 atoms): 609 s on 16 vCPUs (AMD EPYC).", "search for an interface's structure with the learned potential PET-MAD, 2 runs (35 atoms): 35 to 39 s each on 8 vCPUs (Intel Xeon).", "first relaxation of a capacitor with the learned potential PET-MAD (60 atoms): 13 s on 8 vCPUs (Intel Xeon).", "r²SCAN+rVV10 relaxation of a capacitor in VASP, with steps from PET-MAD, 3 runs (60 atoms): 1,467 to 1,898 s each on 32 vCPUs (AMD EPYC).", "r²SCAN+rVV10 single point of a capacitor in VASP, with Bader charges by critic2, 3 runs (60 atoms): 362 to 448 s each on 32 vCPUs (AMD EPYC, Intel Xeon).", "PBEsol, LDA, RPBE single points of a capacitor in VASP (60 atoms): 564 s on 32 vCPUs (Intel Xeon).", "PBEsol single point of a capacitor in VASP (60 atoms): 367 s on 32 vCPUs (AMD EPYC).", "r²SCAN+rVV10 single point of a capacitor with spin in VASP (60 atoms): 1,296 s on 32 vCPUs (Intel Xeon).", "single points of a capacitor in VASP, with no result: 496 s on 32 vCPUs (AMD EPYC).", "r²SCAN+rVV10 band edges and Berry phase of a crystal that repeats the film's middle in VASP (5 atoms): 117 s on 32 vCPUs (AMD EPYC)."]}